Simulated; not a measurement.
{"formula": "La6Rh4Pd", "space_group": "I-42m", "property": "Bader charges", "method": {"name": "r²SCAN, with Bader's analysis of the density", "program": "our DFT code", "known_error": "In our tests on over 100 crystals, our DFT code's and VASP's mean charges of an element differed by 0.01 e in the median, and by about 0.3 e at most, in perchlorates, where our DFT code's match a calculation with all the electrons."}, "notes": ["A Bader charge is not an oxidation state: in a salt it's usually smaller, and in an alloy it also counts how the atoms share the space.", "Our own script averages the atoms' charges, and gives any maximum of the density on a bond between two like atoms of a non-metal or metalloid to those atoms.", "Electrons between the atoms, as in an electride, count as an atom's unless the density has a maximum there."], "values": {"mean_charges_e": {"La": 1.21, "Rh": -1.55, "Pd": -1.04}, "mean_basin_volumes_Å3": {"La": 24.0, "Rh": 28.5, "Pd": 23.2}}, "structure": {"cell": {"a": 5.818, "c": 16.627}, "sites": [["La", "4c", 0, 0.5, 0], ["La", "8i", 0.2334, 0.2334, 0.3225], ["Rh", "8i", 0.225, 0.225, 0.1405], ["Pd", "2a", 0, 0, 0]], "relaxed_in": "r²SCAN", "starting_structure": "a calculated one from the Alexandria database"}, "ground_state": {"method": "r²SCAN", "program": "our DFT code", "energy_above_hull_meV_per_atom": 88, "magnetic_order": "none"}, "run_times": {"this_property": ["Our DFT code, r²SCAN single point with Bader charges (11 atoms, 288 k-points): 74 s on 4 vCPUs (Intel Xeon)."]}}